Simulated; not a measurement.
{"formula": "La4PCl5", "space_group": "C2/m", "property": "orbital make-up of the electronic states", "method": {"name": "r²SCAN+rVV10, with Löwdin's projections of the states", "program": "our DFT code", "known_error": "In our tests on 61 crystals, our DFT code and VASP agreed within 0.05 eV on a centre and 1 point on a share nine times in ten, but another choice of orbitals often changes a share by 10 to 60% of itself, and typically moves a centre by 0.1 eV, or by 0.3 for an early metal's d and 0.7 for a metal's p."}, "notes": ["Our DFT code projects the states on free atoms' orbitals, made orthogonal by Löwdin's method, and our own script averages over energy, so counts and shares are approximate.", "A shell's centre is the mean energy of the middle 80% of its filled states, over all its element's atoms, and its marks are the means around their 10% and 90% points. Its count includes its share of the bonds, so a formally empty shell has one too.", "Energies are from the Fermi level, and states are counted down to −12 eV, or −17 for La 5d, P 3p and Cl 3p. A shell may have gaps between its marks, so its centre is a mean and needn't be a level. Weight in a distant band can pull a mark far out, and the centre too.", "Densities of states are of both spins, and are converged to about 5%, except beside narrow peaks and in dips. Those at the Fermi level are averaged over about 0.1 eV, so beside a steep edge they take in its tail.", "The rest of the states lies in shells that aren't named, such as most elements' outer s, or in no orbital, as between the atoms. Most metals' empty p shells aren't projected on, so their neighbours' counts and shares take in part of that weight.", "The d shell of La is wide enough to take in part of the neighbours' states, so its weight in the filled states and at the Fermi level can be too high.", "The f shell of La is empty in the free atom, so its count is mixed in from other states, and its weight in the filled states and at the Fermi level depends much on the projection."], "structure": {"cell": {"a": 18.236, "b": 4.139, "c": 8.26, "beta": 108.28}, "sites": [["La", "4i", 0.1596, 0, 0.1048], ["La", "4i", 0.5039, 0, 0.2365], ["P", "2a", 0, 0, 0], ["Cl", "2c", 0, 0, 0.5], ["Cl", "4i", 0.3319, 0, 0.1496], ["Cl", "4i", 0.326, 0, 0.6416]], "relaxed_in": "r²SCAN+rVV10", "starting_structure": "a calculated one from the Open Quantum Materials Database"}, "values": {"filled_shells": {"La 5d": {"electrons_per_atom": 1.9, "centre_eV": -3.09, "lower_mark_eV": -7.4, "upper_mark_eV": -0.3}, "La 4f": {"electrons_per_atom": 0.2, "centre_eV": -2.96, "lower_mark_eV": -6.4, "upper_mark_eV": -0.2}, "P 3p": {"electrons_per_atom": 3.4, "centre_eV": -3.16, "lower_mark_eV": -3.4, "upper_mark_eV": -2.9}, "Cl 3p": {"electrons_per_atom": 5.3, "centre_eV": -6.12, "lower_mark_eV": -6.8, "upper_mark_eV": -5.4}}, "states_at_the_fermi_level_per_eV_per_atom": 0.37, "mean_states_per_eV_per_atom_in_ranges_from_the_fermi_level": {"−1.5 to 0 eV": 0.27, "−0.3 to 0 eV": 0.32, "0 to 0.3 eV": 0.3, "0 to 1.5 eV": 1.67}, "shares_at_the_fermi_level_percent": {"La 5d": 76, "La 4f": 13, "Cl 3p": 5, "P 3p": 1, "the rest": 5}, "states_at_the_fermi_level_per_eV_per_atom_of_its_element": {"La 5d": 0.71, "La 4f": 0.12, "P 3p": 0.036, "Cl 3p": 0.036}}, "ground_state": {"method": "r²SCAN+rVV10", "program": "our DFT code", "energy_above_hull_meV_per_atom": 27, "magnetic_order": "none"}, "notes_on_the_results": {"notes": ["Within 1.5 eV of the Fermi level the density of states, per eV and atom and averaged over about 0.1 eV, is highest (6.13) at +1.40 eV. Unaveraged, it is under 0.002, as in a gap or a very light band, from about −2.79 to −1.34 eV."]}, "run_times": {"this_property": ["Our DFT code, r²SCAN+rVV10 single point with density of states (10 atoms, 405 k-points, 2,304-point k-mesh for the density of states): 1.9 min on 16 vCPUs (Intel Xeon)."]}}